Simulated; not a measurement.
{"formula": "Ca6Ga2Sb", "space_group": "Immm", "property": "plasma frequency and Fermi velocity", "method": {"name": "r²SCAN", "program": "The DFT code and BoltzTraP2 26.3.1", "known_error": "In our tests on 28 metals, its plasma frequencies missed the measured ones by 13% in the median and were mostly too high, most of all in the magnets Fe and FeSn, at 1.7 and 2.6 times the measured."}, "notes": ["BoltzTraP2 interpolated the bands from 3375 irreducible k-points. The sums over the Fermi surface are at 300 K, without spin–orbit coupling. The plasma frequency is Drude's, unscreened. All electrons are taken to have one mean free path λ, which isn't calculated. Correlations that make electrons heavier are left out.", "These are the figures of the magnetic order that is given, and can change much with that order."], "caution": "The crystal's structure or ground state is in some doubt; see the notes after the results.", "structure": {"cell": {"a": 9.828, "b": 10.179, "c": 11.12}, "sites": [["Ca", "8l", 0, 0.2965, 0.2406], ["Ca", "8m", 0.1884, 0, 0.1663], ["Ca", "8n", 0.2739, 0.3186, 0], ["Ga", "4g", 0, 0.1561, 0], ["Ga", "4i", 0, 0, 0.3863], ["Sb", "2b", 0, 0.5, 0.5], ["Sb", "2d", 0.5, 0, 0.5]], "relaxed_in": "r²SCAN", "starting_structure": "a calculated one from the Alexandria database"}, "values": {"plasma_frequency_eV": 1.95, "rms_fermi_velocity_1e5_m_per_s": 3.17, "resistivity_times_mean_free_path_1e-16_ohm_m2": 47.8, "lowest_plasma_frequency_eV": 1.31, "highest_plasma_frequency_eV": 2.69, "resistivity_times_mean_free_path_along_best_axis_1e-16_ohm_m2": 31.3, "resistivity_times_mean_free_path_along_worst_axis_1e-16_ohm_m2": 81.5, "spin_polarisation_of_current_percent": 18}, "ground_state": {"method": "r²SCAN", "program": "dft", "energy_above_hull_meV_per_atom": 79, "magnetic_order": "ferromagnetic", "kind_of_order_is_decided_in_this_method": false}, "notes_on_the_results": {"notes": ["The plasma frequency is 2.69 eV along b, 1.57 along c and 1.31 along a, with a root mean square of 1.95.", "The resistivity times λ is 31.3 × 10⁻¹⁶ Ω m² along b, 53.9 along c and 81.5 along a, with a harmonic mean of 47.8.", "The mean plasma frequency is 1.50 eV for the majority spin and 1.25 eV for the minority spin, which add in squares. In these sums the two spins have 0.24 and 0.20 states per eV and atom, with root-mean-square velocities of 3.30 and 3.00 × 10⁵ m/s. With one relaxation time, the current's spin polarisation is 18%, in favour of the majority spin.", "The remaining notes are on the crystal's structure and ground state.", "The magnetic order is undecided, since the lowest states are too close to rank with confidence. DFT often gives a metal weak moments that the real one lacks, so this one's may not be real."]}, "run_times": {"this_property": ["r²SCAN single point with band energies, 16 runs (18 atoms, 192 k-points, spin-polarised): from 70 s (bands at 74 k-points) to 8.6 min (bands at 675 k-points) on 16 vCPUs, summing to 77 min.", "BoltzTraP2, band interpolation and Boltzmann transport, 5 runs (18 atoms, 15 bands): from 3 s (30 irreducible k-points) to 17 s (1,148 irreducible k-points) on 4 vCPUs (AMD EPYC), summing to 34 s.", "BoltzTraP2, band interpolation and Boltzmann transport (18 atoms, 15 bands, 3,375 irreducible k-points): 48 s on 32 vCPUs (AMD EPYC).", "Together these used 21 vCPU-hours."]}}